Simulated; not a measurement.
{"property": "hyperfine couplings of a paramagnetic defect, as ESR and ENDOR would see them", "host": "α-quartz SiO₂", "formula": "SiO2", "defect": "Ga on a site of Si", "symbol": "Ga_Si", "charge": 1, "spin_S": "1", "method": "Every coupling is calculated by DFT, and not measured, in the plane-wave PAW program VASP 6.6.1 (a patched build), with the tensors as in Szász, Hornos, Marsman and Gali (Phys. Rev. B 88, 075202). Each is under its method's name: the screened hybrid HSE06; DD-PBE0, an unscreened hybrid with a share of 1/ε∞ = 0.417 of exact exchange (with ε∞ from r²SCAN in our DFT code); the meta-GGA r²SCAN; or the GGA PBEsol. With less exact exchange a trapped carrier tends to spread further. The cell has 144 sites, on r²SCAN's lattice from our DFT code, with the Γ point alone, a cutoff of 405 eV and the PAW files Ga_d_GW, O and Si_GW. The starting structure and the spin came from an earlier search over sites, shapes and spins, in r²SCAN and HSE06 in our DFT code. HSE06 relaxed it at that spin, aiming at forces under 0.05 eV/Å. Each method was then made self-consistent at that one structure and spin, from HSE06's orbitals. The contact term includes VASP's perturbative term for the core's polarisation at O, which VASP finds with a GGA's potential in every method. It leaves out the frozen core's polarisation at Ga and Si. No zero-field splitting is given, since this method can't give one for spins on heavier atoms or on separate anions. The calculation is scalar-relativistic, with no spin–orbit coupling, and so has no g shift and no orbital term. It has no vibrations either. Nuclear spins, moments and abundances are from EasySpin's table, after Stone (IAEA INDC(NDS)-0658 and 0650).", "lab_check": "For nuclei other than transition-metal guests' own, the method passed its check against 73 measured couplings of 45 centres: HSE06's median error in a coupling's size was 7%, with 65 within 30%. DD-PBE0's was 7%, r²SCAN's 10% and PBEsol's 19%. HSE06's median error in 16 measured quadrupole couplings' sizes was 8%, and 58 of 71 centres had the point group of their source's model. Signs weren't checked, and many of the measured values were read from abstracts or from others' tables. Another 8 measured centres have no finished calculation.", "known_error": "In tests in HSE06 on a few centres, the largest coupling of the atom with the most spin changed by up to 7% in a cell twice as large (5 centres, in SiC, AlN, Si₃N₄ and HfO₂), by up to 3% with a higher cutoff and finer grids (9 centres), and by under 1% when relaxed further (10). In the first two of those tests, weaker couplings changed by up to 11% and 6%. All of those were at the Γ point. For five more centres in smaller cells of InGaZnO₄, In₂O₃ and ZnO, three of them at a mean-value point, the higher cutoff and finer grids changed none by over 4%. In narrower gaps the spin reaches further, and the errors are larger: for Se⁺ in Si, in PBEsol, 512 sites on a mesh changed the nearest Si's coupling by about 20%, and a weaker one by over a factor of two. Each PAW file was tested on a few small radicals or free ions, against all-electron X2C in PySCF in the same functional, with the coupling's operator by our own code. Each isotope below has VASP's error in a for the worst test with s-like spin, and for the worst with pure p or d spin, whose a comes from polarisation alone, where there was such a test. Those errors are percentages of the all-electron HSE06 value, and a positive one lies on the side away from zero. With p or d spin, much of r²SCAN's and PBEsol's difference from HSE06 in a is this error in the core's treatment, so b and the atoms' spins compare the functionals more fairly. The field gradients weren't tested in that way. Quadrupole couplings of B, Zn, Ga, Ge and In may be somewhat off. Searching 61 defects again, with three times the random moves, found a lower state at 7 of their 183 stable charges (4%).", "definitions": "Couplings are for H = S·A·I, with the state's whole spin S, and include the sign of the isotope's magnetic moment. The isotropic part a is the contact term. The axial part b is half of the dipolar principal value of largest size, so an axial tensor has a + 2b along its axis and a − b across it. At g = 2, 28.0 MHz splits a line by 1 mT. Vzz is the electric field gradient's principal value of largest size, and η is |Vxx − Vyy|/|Vzz|. In the methods other than HSE06, b and Vzz are from the principal values whose axes lie nearest to HSE06's. An atom's spin is the net spin, in electrons, of all the space that is nearer to it than to any other atom, so a vacancy's is shared among its neighbours. The parts by angular momentum are those within its PAW sphere, which misses much of a diffuse orbital and can take in some of a neighbour's. Places are in Å from the defect's middle. They and the axes are in the Cartesian frame of the primitive cell below. A small v is a vacancy.", "notes": ["DD-PBE0 gathers the spin more tightly, and has a force of 1.1 eV/Å at this structure. In a host that screens so weakly HSE06 can still spread a hole too far."], "structure_in_HSE06": {"in_words": "One Ga lies on a 4-fold site of Si, with 4 O at 1.74 to 1.93 Å.", "atoms_as_element_x_y_z_spin": ["Ga 0.00 0.00 0.00 -0.01", "O 1.67 -0.23 -0.43 0.00", "O -1.20 0.66 -1.09 0.09", "O -0.68 -1.55 0.85 0.78", "O -0.11 1.22 1.50 0.82"]}, "spin_on_all_atoms_by_element": {"HSE06": {"Ga": -0.01, "O": 2.05, "Si": -0.04}, "DD-PBE0": {"Ga": -0.01, "O": 2.04, "Si": -0.03}, "r²SCAN": {"Ga": -0.01, "O": 2.06, "Si": -0.04}, "PBEsol": {"Ga": -0.01, "O": 2.04, "Si": -0.03}}, "isotopes": {"⁶⁹Ga": {"I": "3/2", "γ/2π_MHz/T": 10.248, "Q_barn": 0.171, "natural_abundance_percent": 60.108, "tests_on_radicals": {"with s-like spin": {"all_electron_a_in_HSE06_MHz": 1783, "VASP's_error_percent": {"HSE06": -1, "r²SCAN": -3, "PBEsol": 0}}, "with pure p spin": {"all_electron_a_in_HSE06_MHz": -310, "VASP's_error_percent": {"HSE06": 22, "r²SCAN": 31, "PBEsol": 5}}, "VASP's_error_in_b_in_HSE06_percent": -2}}, "¹⁷O": {"I": "5/2", "γ/2π_MHz/T": -5.774, "Q_barn": -0.0256, "natural_abundance_percent": 0.038, "tests_on_radicals": {"with s-like spin": {"all_electron_a_in_HSE06_MHz": -275, "VASP's_error_percent": {"HSE06": 3, "r²SCAN": 15, "PBEsol": 6}}, "with pure p spin": {"all_electron_a_in_HSE06_MHz": -58.8, "VASP's_error_percent": {"HSE06": 5, "r²SCAN": 69, "PBEsol": 19}}, "VASP's_error_in_b_in_HSE06_percent": 2}}, "²⁹Si": {"I": "1/2", "γ/2π_MHz/T": -8.465, "natural_abundance_percent": 4.6832, "tests_on_radicals": {"with s-like spin": {"all_electron_a_in_HSE06_MHz": -416, "VASP's_error_percent": {"HSE06": 1, "r²SCAN": -5, "PBEsol": 2}}, "with pure p spin": {"all_electron_a_in_HSE06_MHz": -145, "VASP's_error_percent": {"HSE06": 3, "r²SCAN": -15, "PBEsol": 8}}, "VASP's_error_in_b_in_HSE06_percent": -1}}}, "about_the_shells": "No symmetry was imposed on the runs. The approximate point group has those of the crystal's operations that keep the nearby atoms within 0.07 Å (0.2 Å in a flexible network, if its bonds match), and the main spins and their couplings within 15%, in HSE06 or on a mesh if one was run. Spins and tensors are averaged over it, since the supercell and its k-point often have less symmetry than the defect. Where they split like nuclei by more than that, the group found is too low. A shell is the nuclei of one element that lie about as far from the defect's middle and whose principal values match within about 5% of the largest, by symmetry or by chance. Its values are their mean, and its place, neighbours and axis are those of one of them. Only the defect's own atoms, those with the most spin and the most strongly coupled are given, and none that lies nearly as close to the defect's image in the next cell. The values are for one frozen structure, whose spin can be gathered on fewer atoms than ESR finds. A real centre that hops or tunnels between like distortions shows their average, and one on another of the host's sites may differ.", "approximate_point_group": "C1", "shells": [{"nucleus": "⁶⁹Ga", "count": 1, "role": "the defect's own", "place_Å": "0.00 0.00 0.00", "from_the_nearest_atom_with_the_most_spin_Å": 1.89, "neighbours": "4 O at 1.74 to 1.93 Å", "spin_on_each_atom": {"HSE06": -0.013, "DD-PBE0": -0.012, "r²SCAN": -0.015, "PBEsol": -0.009}, "spin_in_its_sphere_in_HSE06": {"s": -0.009, "p": -0.019, "d": 0.007}, "isotropic_a_MHz": {"HSE06": -76.1, "DD-PBE0": -72.3, "r²SCAN": -77.6, "PBEsol": -63.9}, "axial_b_MHz": {"HSE06": 1.29, "DD-PBE0": 1.04, "r²SCAN": 1.48, "PBEsol": 1.52}, "principal_values_in_HSE06_MHz": [-78.3, -76.6, -73.6], "axis_of_b_in_HSE06": "0.45 -0.62 0.64", "quadrupole_coupling_eQVzz/h_MHz": {"HSE06": -57.6, "DD-PBE0": -62.3, "r²SCAN": -49.9, "PBEsol": -44.7}, "η_in_HSE06": 0.57}, {"nucleus": "¹⁷O", "count": 2, "role": "the one with the most spin in HSE06", "place_Å": "-0.11 1.22 1.50", "neighbours": "1 Si at 1.69 Å and 1 Ga at 1.93 Å", "spin_on_each_atom": {"HSE06": 0.798, "DD-PBE0": 0.895, "r²SCAN": 0.647, "PBEsol": 0.506}, "spin_in_its_sphere_in_HSE06": {"s": 0.012, "p": 0.642}, "isotropic_a_MHz": {"HSE06": -24.2, "DD-PBE0": -32.7, "r²SCAN": -38.1, "PBEsol": -8.89}, "core's_part_of_a_in_HSE06_MHz": 51.1, "axial_b_MHz": {"HSE06": -60.6, "DD-PBE0": -67.1, "r²SCAN": -49.2, "PBEsol": -35.1}, "principal_values_in_HSE06_MHz": [-145, 37.0, 35.8], "axis_of_b_in_HSE06": "0.60 -0.54 0.59", "quadrupole_coupling_eQVzz/h_MHz": {"HSE06": -12.5, "DD-PBE0": -14.4, "r²SCAN": -9.22, "PBEsol": -5.29}, "η_in_HSE06": 0.65}, {"nucleus": "¹⁷O", "count": 1, "place_Å": "-0.72 -2.57 3.10", "from_the_nearest_atom_with_the_most_spin_Å": 2.48, "neighbours": "2 Si at 1.60 to 1.64 Å", "spin_on_each_atom": {"HSE06": 0.11, "DD-PBE0": 0.065, "r²SCAN": 0.127, "PBEsol": 0.113}, "spin_in_its_sphere_in_HSE06": {"s": 0.003, "p": 0.1}, "isotropic_a_MHz": {"HSE06": -8.83, "DD-PBE0": -9.21, "r²SCAN": -10.4, "PBEsol": -4.06}, "core's_part_of_a_in_HSE06_MHz": 8.18, "axial_b_MHz": {"HSE06": -9.95, "DD-PBE0": -6.29, "r²SCAN": -11.1, "PBEsol": -9.29}, "principal_values_in_HSE06_MHz": [-28.7, 1.16, 1.08], "axis_of_b_in_HSE06": "-0.59 -0.29 0.75", "quadrupole_coupling_eQVzz/h_MHz": {"HSE06": -4.53, "DD-PBE0": -5.05, "r²SCAN": -4.03, "PBEsol": -4.08}, "η_in_HSE06": 0.55}, {"nucleus": "¹⁷O", "count": 1, "place_Å": "1.76 1.67 3.07", "from_the_nearest_atom_with_the_most_spin_Å": 2.48, "neighbours": "2 Si at 1.59 to 1.64 Å", "spin_on_each_atom": {"HSE06": 0.127, "DD-PBE0": 0.084, "r²SCAN": 0.139, "PBEsol": 0.131}, "spin_in_its_sphere_in_HSE06": {"s": 0.002, "p": 0.115}, "isotropic_a_MHz": {"HSE06": -3.28, "DD-PBE0": -3.98, "r²SCAN": -6.67, "PBEsol": -1.43}, "core's_part_of_a_in_HSE06_MHz": 9.56, "axial_b_MHz": {"HSE06": -11.5, "DD-PBE0": -8.17, "r²SCAN": -12.2, "PBEsol": -10.6}, "principal_values_in_HSE06_MHz": [-26.3, 8.31, 8.16], "axis_of_b_in_HSE06": "0.69 0.56 0.47", "quadrupole_coupling_eQVzz/h_MHz": {"HSE06": -4.85, "DD-PBE0": -5.33, "r²SCAN": -4.51, "PBEsol": -4.6}, "η_in_HSE06": 0.97}, {"nucleus": "²⁹Si", "count": 1, "place_Å": "0.90 2.48 2.00", "from_the_nearest_atom_with_the_most_spin_Å": 1.69, "neighbours": "4 O at 1.58 to 1.69 Å", "spin_on_each_atom": {"HSE06": -0.015, "DD-PBE0": -0.013, "r²SCAN": -0.015, "PBEsol": -0.009}, "spin_in_its_sphere_in_HSE06": {"s": -0.004, "p": -0.011, "d": -0.003}, "isotropic_a_MHz": {"HSE06": 16.8, "DD-PBE0": 17.5, "r²SCAN": 15.5, "PBEsol": 11.5}, "axial_b_MHz": {"HSE06": -0.43, "DD-PBE0": -0.45, "r²SCAN": -0.28, "PBEsol": -0.23}, "principal_values_in_HSE06_MHz": [17.6, 16.9, 16.0]}, {"nucleus": "²⁹Si", "count": 1, "place_Å": "-1.78 -2.03 2.04", "from_the_nearest_atom_with_the_most_spin_Å": 1.69, "neighbours": "4 O at 1.58 to 1.69 Å", "spin_on_each_atom": {"HSE06": -0.016, "DD-PBE0": -0.014, "r²SCAN": -0.016, "PBEsol": -0.01}, "spin_in_its_sphere_in_HSE06": {"s": -0.004, "p": -0.01, "d": -0.006}, "isotropic_a_MHz": {"HSE06": 14.8, "DD-PBE0": 15.1, "r²SCAN": 14.4, "PBEsol": 11.3}, "axial_b_MHz": {"HSE06": 0.36, "DD-PBE0": 0.4, "r²SCAN": 0.25, "PBEsol": 0.13}, "principal_values_in_HSE06_MHz": [15.6, 14.7, 14.2], "axis_of_b_in_HSE06": "0.73 -0.15 0.67"}, {"nucleus": "¹⁷O", "count": 1, "place_Å": "-1.20 0.66 -1.09", "from_the_nearest_atom_with_the_most_spin_Å": 2.86, "neighbours": "1 Si at 1.61 Å and 1 Ga at 1.74 Å", "spin_on_each_atom": {"HSE06": 0.09, "DD-PBE0": 0.045, "r²SCAN": 0.156, "PBEsol": 0.177}, "spin_in_its_sphere_in_HSE06": {"s": 0.002, "p": 0.082}, "isotropic_a_MHz": {"HSE06": -3.27, "DD-PBE0": -3.55, "r²SCAN": -8.0, "PBEsol": -2.76}, "core's_part_of_a_in_HSE06_MHz": 6.71, "axial_b_MHz": {"HSE06": 4.17, "DD-PBE0": 2.3, "r²SCAN": 6.71, "PBEsol": 7.08}, "principal_values_in_HSE06_MHz": [-11.5, 5.07, -3.36], "quadrupole_coupling_eQVzz/h_MHz": {"HSE06": -5.71, "DD-PBE0": -6.01, "r²SCAN": -4.82, "PBEsol": -4.6}, "η_in_HSE06": 0.42}, {"nucleus": "¹⁷O", "count": 1, "place_Å": "-2.68 -3.09 1.28", "from_the_nearest_atom_with_the_most_spin_Å": 2.56, "neighbours": "2 Si at 1.59 to 1.64 Å", "spin_on_each_atom": {"HSE06": 0.045, "DD-PBE0": 0.029, "r²SCAN": 0.055, "PBEsol": 0.057}, "spin_in_its_sphere_in_HSE06": {"s": 0.001, "p": 0.041}, "isotropic_a_MHz": {"HSE06": -0.83, "DD-PBE0": -1.02, "r²SCAN": -2.21, "PBEsol": -0.33}, "core's_part_of_a_in_HSE06_MHz": 3.43, "axial_b_MHz": {"HSE06": -4.24, "DD-PBE0": -3.06, "r²SCAN": -4.9, "PBEsol": -4.52}, "principal_values_in_HSE06_MHz": [-9.31, 3.49, 3.32], "axis_of_b_in_HSE06": "0.37 0.67 -0.64", "quadrupole_coupling_eQVzz/h_MHz": {"HSE06": -5.08, "DD-PBE0": -5.29, "r²SCAN": -4.8, "PBEsol": -4.8}, "η_in_HSE06": 0.31}], "agreement_between_methods": {"about": "Each is against HSE06. The overlap is 1 − Σ|s − s′|/Σ(|s| + |s′|) over all atoms, and is 1 where their spins are the same. The counts and the mean are over the shells above that have a principal value of 5 MHz or more in HSE06, and the mean is of the changes' sizes, in the principal value whose axis lies nearest to that of HSE06's largest.", "DD-PBE0": {"overlap_of_the_atoms'_spins": 0.9, "shells_with_the_same_sign_of_a": "8 of 8", "same_strongest_shell": true, "mean_change_in_the_largest_principal_value_percent": 16}, "r²SCAN": {"overlap_of_the_atoms'_spins": 0.85, "shells_with_the_same_sign_of_a": "8 of 8", "same_strongest_shell": true, "mean_change_in_the_largest_principal_value_percent": 20}, "PBEsol": {"overlap_of_the_atoms'_spins": 0.72, "shells_with_the_same_sign_of_a": "8 of 8", "same_strongest_shell": true, "mean_change_in_the_largest_principal_value_percent": 26}}, "host_crystal": {"space_group": "P3_221", "primitive_cell_Å": ["4.9192 0.0000 0.0000", "-2.4596 4.2602 0.0000", "0.0000 0.0000 5.4160"], "supercell_matrix": [[-2, 1, 0], [-2, -3, 0], [2, 1, 2]], "nearest_image_Å": 13}, "run_times": ["a rough start in PBEsol or PBEsol+U, an HSE06 relaxation, and the couplings in HSE06 and then in the three other methods, in VASP (144 atoms): 3,711 s on 16 vCPUs (Intel Xeon)."]}